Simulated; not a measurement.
{"formula": "Ir4PtGa5", "space_group": "P4/mmm", "property": "relaxed structure and formation energy", "method": {"name": "r²SCAN", "program": "our DFT code", "known_error": "On alloys and other crystals with few anions or none in our tests, it missed measured formation enthalpies by 0.05 eV per atom and volumes by 1.5% on average. Its competing phases and elements may have used any of our builds. Put on one zero, their energies agreed within 0.13 meV per atom in nine of ten, but about one magnetic run in fifty ended in another state."}, "notes": ["A learned potential took the relaxation's first steps, and DFT finished it. No distortion of lower symmetry was looked for, except any that an order of spins or orbitals brings, so the crystal may be unstable against one.", "The values with spin–orbit coupling rest on a further run, with no atom moved. All the others leave it out. In our tests on six compounds, our DFT code and VASP differed by 0.01 eV per atom on average in the coupling's effect on the formation energy.", "The hull is built from a list of measured and predicted phases of these elements, in the same method. Most of those were relaxed by a learned potential and then loosely by DFT, which in a few left the potential's cell as it was.", "In our tests the cohesive energies of 22 transition metals missed by 0.4 eV per atom on average, and a compound carries its elements' errors in proportion.", "The states at the Fermi level are averaged over about 0.1 eV.", "A label such as Ir1 counts that element's sites, in the structure's order.", "The formation energy is relative to fcc Ir, fcc Pt and α-Ga.", "Our list of phases has no other structure of this formula, so none was compared."], "structure": {"cell": {"a": 2.914, "c": 16.587}, "sites": [["Ir", "2g", 0, 0, 0.2056], ["Ir", "2g", 0, 0, 0.4024], ["Pt", "1a", 0, 0, 0], ["Ga", "1d", 0.5, 0.5, 0.5], ["Ga", "2h", 0.5, 0.5, 0.1078], ["Ga", "2h", 0.5, 0.5, 0.3045]], "relaxed_in": "r²SCAN", "before_relaxation": {"source": "a calculated one from the Alexandria database", "space_group": "P4/mmm", "cell": {"a": 2.965, "c": 16.539}, "sites": [["Ir", "2g", 0, 0, 0.2059], ["Ir", "2g", 0, 0, 0.4027], ["Pt", "1a", 0, 0, 0], ["Ga", "1d", 0.5, 0.5, 0.5], ["Ga", "2h", 0.5, 0.5, 0.1079], ["Ga", "2h", 0.5, 0.5, 0.3047]]}}, "values": {"formation_energy_eV_per_atom": -0.452, "energy_above_hull_meV_per_atom": 43, "cohesive_energy_eV_per_atom": 5.29, "band_gap_eV": 0.0, "states_at_fermi_level_per_eV_per_atom": 0.22, "unenhanced_sommerfeld_coefficient_mJ_per_K2_per_mol_of_atoms": 0.52, "density_g_per_cm3": 15.48, "volume_Å3_per_atom": 14.08, "magnetic_order": "none", "formation_energy_with_spin_orbit_eV_per_atom": -0.421, "band_gap_with_spin_orbit_eV": 0.0, "states_at_fermi_level_with_spin_orbit_per_eV_per_atom": 0.22, "dimensions_of_bonding": 3, "is_polar": false, "nearest_neighbours_Å": {"Ir–Ga": 2.62, "Pt–Ga": 2.73}, "neighbours": {"Ir1": "8 Ga (4 at 2.62 and 4 at 2.63 Å) and 4 Ir at 2.91 Å", "Ir2": "8 Ga at 2.62 Å and 4 Ir at 2.91 Å", "Pt": "8 Ga at 2.73 Å and 4 Pt at 2.91 Å [cuboctahedron]", "Ga1": "8 Ir at 2.62 Å and 4 Ga at 2.91 Å", "Ga2": "4 Ir at 2.62 Å, 4 Pt at 2.73 Å and 4 Ga at 2.91 Å", "Ga3": "8 Ir (4 at 2.62 and 4 at 2.63 Å) and 4 Ga at 2.91 Å"}, "shortest_distances_of_other_pairs_Å": {"Ir–Pt": 3.41}, "lowest_mixture_of_other_formulas": [{"formula": "IrGa", "space_group": "C2/m", "share_of_atoms": 0.8, "formation_energy_eV_per_atom": -0.441, "structure_is_by_analogy": true}, {"formula": "PtGa", "space_group": "P6_3/mmc", "share_of_atoms": 0.2, "formation_energy_eV_per_atom": -0.708, "structure_is_from": "Alexandria"}], "energy_above_that_mixture_meV_per_atom": 43}, "notes_on_the_results": {"notes": ["The IrGa in the mixture lies 11 meV per atom below a measured form, which is in space group Pm-3m (COD 1523837).", "No lower state came from starting with parallel spins."]}, "run_times": {"relaxation_and_ground_state": ["The learned potential PET-MAD, first guess at the structure, which DFT may not use (10 atoms): 15 s on 4 vCPUs (AMD EPYC).", "Our DFT code, r²SCAN single point, 5 runs (10 atoms): from 11 s (64 k-points, spin-polarised) to 19 s (288 k-points, spin-polarised, light settings) on 4 vCPUs (AMD EPYC), summing to 79 s.", "Our DFT code, r²SCAN relaxation (10 atoms, 324 k-points, 5 steps): 10 s on 16 vCPUs (AMD EPYC).", "Our DFT code, r²SCAN single point with band energies (10 atoms, 392 k-points, bands at 169 k-points): 10 s on 16 vCPUs (AMD EPYC).", "Our DFT code, r²SCAN single point with density of states (10 atoms, 162 k-points, 1,296-point k-mesh for the density of states): 21 s on 4 vCPUs (AMD EPYC).", "Our DFT code, r²SCAN+SOC single point with density of states (10 atoms, 162 k-points, 1,296-point k-mesh for the density of states): 28 s on 16 vCPUs (AMD EPYC).", "Together these used 20 vCPU-minutes."]}}